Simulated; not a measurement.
{"material": "amorphous Ga₀.₆Dy₀.₄O₁.₅ on GaN", "family": "amorphous insulators on GaN and silicon carbide", "design": {"channel": "GaN", "host": "Ga", "guest": "Dy", "share": 0.4, "nitrogen": 0}, "what": "one periodic stack of amorphous Ga₀.₆Dy₀.₄O₁.₅ and GaN(0001), with two interfaces", "formula": "Dy19Ga149H18N120O81", "method": "Quenched from the melt with the learned potential PET-MAD, and partly relaxed in r²SCAN (our DFT code) with the channel's inner planes held. The barriers use this stack's line-up, HSE06 edges for the channel, and dielectric-dependent PBE0 edges for the vibrating glass. The channel is two mirrored halves, whose backs are capped with hydrogen and face each other across a gap.", "check_against_measurements": {"summary": "Barriers for holes were compared with 18 photoemission values from three groups, mostly of simple oxides on GaN. A change of insulator within one group's values was 0.63 eV off, against 1.03 eV for predicting no change, but among the metal oxides alone it was hardly better than predicting no change. Barriers for electrons failed the same check (1.6 eV off, no better than no change), and oxynitrides, the interface's own dipole and the other properties are unchecked.", "properties": {"barrier for holes": {"bar": "missed, with an error in a change of 0.63 eV, where 0.5 was allowed and predicting no change gives 1.03", "least_change_taken_as_resolved": "0.65 eV"}}, "failed": {"barrier for electrons": "an error in a change of 1.63 eV, against a bar of 0.50 and 1.60 for predicting no change"}}, "known_limit": "Against 12 measured cases on GaN and SiC, ten of this method's conduction edges were within about 0.8 eV, as often high as low. MgO's was about 3 eV too low, and that of an oxide of Al and Ti 1.5 eV too high. So a change in the barrier for electrons between insulators was no better than predicting none. Where our DFT code holds a lanthanide's 4f shell in the core, it uses pslibrary's PAW files with an added f projector. That projector was set by agreement with VASP, so a repeat in VASP isn't wholly independent.", "caveats": ["The learned potential treated Dy as Y. DFT has Dy with its 4f shell in the core, so the edges leave out any 4f levels.", "By our own rule, a cell is partly crystallised if its cations' strongest Bragg peak is over half a perfect crystal's. Glassy ones have 0.15 to 0.4 of it, and some lie between.", "The hybrid's gaps of these glasses can miss those of real films by about 2 eV either way. Silica's is 9.9 eV against a measured 8.9 (Afanas'ev and Stesmans, 2000), and MgO's barriers on GaN are 2.3 eV for holes and 0.1 for electrons, against a measured 1.2 and 2.8 (Supardan and colleagues, 2019)."], "against_photoemission": "This very pair wasn't compared. In the check's Ga₂O₃ on GaN, the insulator's conduction edge over the channel's valence edge is 0.38 eV below one group's measured value, and the barrier for holes is within 0.1 eV of one group's measured value. This design may miss by another amount.", "quench_ps": 13.8, "partly_crystallised": false, "strongest_bragg_peak_of_the_cations": 0.244, "barriers_ev": {"electrons": 0.516, "holes": 1.542}, "r2scan_gap_at_one_k_point_ev": 2.334, "largest_force_left_ev_angstrom": 0.073, "structure_from_learned_potential": {"lattice_angstrom": [[9.567, 5.524, 0.0], [-9.567, 5.524, 0.0], [0.0, 0.0, 47.064]], "sites_fractional": [["Ga", 0.9981, 0.4978, 0.5953], ["Ga", 0.1673, 0.8314, 0.5949], ["Ga", 0.0009, 0.0009, 0.5955], ["Ga", 0.1655, 0.3318, 0.595], ["Ga", 0.3315, 0.6631, 0.5963], ["Ga", 0.3358, 0.1621, 0.5957], ["Ga", 0.4948, 0.4927, 0.5949], ["Ga", 0.6594, 0.8225, 0.5988], ["Ga", 0.5055, 0.0021, 0.5972], ["Ga", 0.6685, 0.3392, 0.5959], ["Ga", 0.8372, 0.6701, 0.5957], ["Ga", 0.8373, 0.1638, 0.5982], ["N", 0.1655, 0.6633, 0.5825], ["N", 0.3372, 0.997, 0.5825], ["N", 0.1693, 0.1667, 0.5827], ["N", 0.3305, 0.498, 0.5818], ["N", 0.4987, 0.8318, 0.5836], ["N", 0.4989, 0.3285, 0.5815], ["N", 0.6652, 0.6614, 0.5829], ["N", 0.8284, 0.9928, 0.584], ["N", 0.6721, 0.1699, 0.5841], ["N", 0.8374, 0.5043, 0.5819], ["N", 0.0027, 0.8363, 0.5818], ["N", 0.9975, 0.3303, 0.5824], ["Ga", 0.1666, 0.666, 0.541], ["Ga", 0.3344, 0.9997, 0.5411], ["Ga", 0.1673, 0.1667, 0.541], ["Ga", 0.333, 0.5, 0.5407], ["Ga", 0.5002, 0.8332, 0.5417], ["Ga", 0.5, 0.3327, 0.5406], ["Ga", 0.6667, 0.6665, 0.5414], ["Ga", 0.8319, 0.9986, 0.5418], ["Ga", 0.6677, 0.1672, 0.5418], ["Ga", 0.8339, 0.5008, 0.5408], ["Ga", 0.0002, 0.8337, 0.5407], ["Ga", 0.999, 0.3325, 0.541], ["N", 0.0, 0.5, 0.5274], ["N", 0.1667, 0.8333, 0.5274], ["N", 0.0, 0.0, 0.5274], ["N", 0.1667, 0.3333, 0.5274], ["N", 0.3333, 0.6667, 0.5274], ["N", 0.3333, 0.1667, 0.5274], ["N", 0.5, 0.5, 0.5274], ["N", 0.6667, 0.8333, 0.5274], ["N", 0.5, 0.0, 0.5274], ["N", 0.6667, 0.3333, 0.5274], ["N", 0.8333, 0.6667, 0.5274], ["N", 0.8333, 0.1667, 0.5274], ["Ga", 0.0, 0.5, 0.4858], ["Ga", 0.1667, 0.8333, 0.4858], ["Ga", 0.0, 0.0, 0.4858], ["Ga", 0.1667, 0.3333, 0.4858], ["Ga", 0.3333, 0.6667, 0.4858], ["Ga", 0.3333, 0.1667, 0.4858], ["Ga", 0.5, 0.5, 0.4858], ["Ga", 0.6667, 0.8333, 0.4858], ["Ga", 0.5, 0.0, 0.4858], ["Ga", 0.6667, 0.3333, 0.4858], ["Ga", 0.8333, 0.6667, 0.4858], ["Ga", 0.8333, 0.1667, 0.4858], ["N", 0.1667, 0.6667, 0.4722], ["N", 0.3333, 1.0, 0.4722], ["N", 0.1667, 0.1667, 0.4722], ["N", 0.3333, 0.5, 0.4722], ["N", 0.5, 0.8333, 0.4722], ["N", 0.5, 0.3333, 0.4722], ["N", 0.6667, 0.6667, 0.4722], ["N", 0.8333, 1.0, 0.4722], ["N", 0.6667, 0.1667, 0.4722], ["N", 0.8333, 0.5, 0.4722], ["N", 0.0, 0.8333, 0.4722], ["N", 1.0, 0.3333, 0.4722], ["Ga", 0.1667, 0.6667, 0.4306], ["Ga", 0.3333, 1.0, 0.4306], ["Ga", 0.1667, 0.1667, 0.4306], ["Ga", 0.3333, 0.5, 0.4306], ["Ga", 0.5, 0.8333, 0.4306], ["Ga", 0.5, 0.3333, 0.4306], ["Ga", 0.6667, 0.6667, 0.4306], ["Ga", 0.8333, 1.0, 0.4306], ["Ga", 0.6667, 0.1667, 0.4306], ["Ga", 0.8333, 0.5, 0.4306], ["Ga", 0.0, 0.8333, 0.4306], ["Ga", 1.0, 0.3333, 0.4306], ["N", 0.0, 0.5, 0.417], ["N", 0.1667, 0.8333, 0.417], ["N", 0.0, 0.0, 0.417], ["N", 0.1667, 0.3333, 0.417], ["N", 0.3333, 0.6667, 0.417], ["N", 0.3333, 0.1667, 0.417], ["N", 0.5, 0.5, 0.417], ["N", 0.6667, 0.8333, 0.417], ["N", 0.5, 0.0, 0.417], ["N", 0.6667, 0.3333, 0.417], ["N", 0.8333, 0.6667, 0.417], ["N", 0.8333, 0.1667, 0.417], ["Ga", 0.0, 0.5, 0.3754], ["Ga", 0.1667, 0.8333, 0.3754], ["Ga", 0.0, 0.0, 0.3754], ["Ga", 0.1667, 0.3333, 0.3754], ["Ga", 0.3333, 0.6667, 0.3754], ["Ga", 0.3333, 0.1667, 0.3754], ["Ga", 0.5, 0.5, 0.3754], ["Ga", 0.6667, 0.8333, 0.3754], ["Ga", 0.5, 0.0, 0.3754], ["Ga", 0.6667, 0.3333, 0.3754], ["Ga", 0.8333, 0.6667, 0.3754], ["Ga", 0.8333, 0.1667, 0.3754], ["N", 0.1667, 0.6667, 0.3618], ["N", 0.3333, 1.0, 0.3618], ["N", 0.1667, 0.1667, 0.3618], ["N", 0.3333, 0.5, 0.3618], ["N", 0.5, 0.8333, 0.3618], ["N", 0.5, 0.3333, 0.3618], ["N", 0.6667, 0.6667, 0.3618], ["N", 0.8333, 1.0, 0.3618], ["N", 0.6667, 0.1667, 0.3618], ["N", 0.8333, 0.5, 0.3618], ["N", 0.0, 0.8333, 0.3618], ["N", 1.0, 0.3333, 0.3618], ["H", 0.3333, 1.0, 0.3401], ["H", 0.1667, 0.1667, 0.3401], ["H", 0.3333, 0.5, 0.3401], ["H", 0.5, 0.8333, 0.3401], ["H", 0.6667, 0.6667, 0.3401], ["H", 0.6667, 0.1667, 0.3401], ["H", 0.8333, 0.5, 0.3401], ["H", 0.0, 0.8333, 0.3401], ["H", 1.0, 0.3333, 0.3401], ["Ga", 0.9981, 0.5016, 0.9996], ["Ga", 0.1682, 0.8317, 0.0023], ["Ga", 0.997, 0.9989, 0.9993], ["Ga", 0.1713, 0.3339, 0.9988], ["Ga", 0.3355, 0.6686, 1.0], ["Ga", 0.3332, 0.1645, 0.9996], ["Ga", 0.5025, 0.504, 0.9984], ["Ga", 0.6672, 0.8369, 0.001], ["Ga", 0.5053, 0.0044, 0.0003], ["Ga", 0.6653, 0.3349, 0.9988], ["Ga", 0.8344, 0.6671, 0.9991], ["Ga", 0.833, 0.166, 0.0001], ["N", 0.1668, 0.6637, 0.0139], ["N", 0.3361, 0.001, 0.0142], ["N", 0.1653, 0.1647, 0.013], ["N", 0.3353, 0.502, 0.013], ["N", 0.5001, 0.8355, 0.0143], ["N", 0.4987, 0.3349, 0.0126], ["N", 0.6687, 0.6685, 0.0129], ["N", 0.8348, 0.0014, 0.0143], ["N", 0.6691, 0.1711, 0.0135], ["N", 0.8315, 0.5005, 0.0135], ["N", 0.0001, 0.8334, 0.0132], ["N", 0.0027, 0.3346, 0.0124], ["Ga", 0.1667, 0.6656, 0.0553], ["Ga", 0.3343, 0.0008, 0.0553], ["Ga", 0.1664, 0.1664, 0.0546], ["Ga", 0.3338, 0.5002, 0.0546], ["Ga", 0.4999, 0.8337, 0.0553], ["Ga", 0.5, 0.3338, 0.0544], ["Ga", 0.6669, 0.6665, 0.0547], ["Ga", 0.8339, 0.0004, 0.0553], ["Ga", 0.6671, 0.1676, 0.055], ["Ga", 0.833, 0.5, 0.0548], ["Ga", 0.9994, 0.8333, 0.055], ["Ga", 0.0008, 0.3336, 0.0544], ["N", 0.0, 0.5, 0.0688], ["N", 0.1667, 0.8333, 0.0688], ["N", 0.0, 0.0, 0.0688], ["N", 0.1667, 0.3333, 0.0688], ["N", 0.3333, 0.6667, 0.0688], ["N", 0.3333, 0.1667, 0.0688], ["N", 0.5, 0.5, 0.0688], ["N", 0.6667, 0.8333, 0.0688], ["N", 0.5, 0.0, 0.0688], ["N", 0.6667, 0.3333, 0.0688], ["N", 0.8333, 0.6667, 0.0688], ["N", 0.8333, 0.1667, 0.0688], ["Ga", 0.0, 0.5, 0.1104], ["Ga", 0.1667, 0.8333, 0.1104], ["Ga", 0.0, 0.0, 0.1104], ["Ga", 0.1667, 0.3333, 0.1104], ["Ga", 0.3333, 0.6667, 0.1104], ["Ga", 0.3333, 0.1667, 0.1104], ["Ga", 0.5, 0.5, 0.1104], ["Ga", 0.6667, 0.8333, 0.1104], ["Ga", 0.5, 0.0, 0.1104], ["Ga", 0.6667, 0.3333, 0.1104], ["Ga", 0.8333, 0.6667, 0.1104], ["Ga", 0.8333, 0.1667, 0.1104], ["N", 0.1667, 0.6667, 0.124], ["N", 0.3333, 1.0, 0.124], ["N", 0.1667, 0.1667, 0.124], ["N", 0.3333, 0.5, 0.124], ["N", 0.5, 0.8333, 0.124], ["N", 0.5, 0.3333, 0.124], ["N", 0.6667, 0.6667, 0.124], ["N", 0.8333, 1.0, 0.124], ["N", 0.6667, 0.1667, 0.124], ["N", 0.8333, 0.5, 0.124], ["N", 0.0, 0.8333, 0.124], ["N", 1.0, 0.3333, 0.124], ["Ga", 0.1667, 0.6667, 0.1656], ["Ga", 0.3333, 1.0, 0.1656], ["Ga", 0.1667, 0.1667, 0.1656], ["Ga", 0.3333, 0.5, 0.1656], ["Ga", 0.5, 0.8333, 0.1656], ["Ga", 0.5, 0.3333, 0.1656], ["Ga", 0.6667, 0.6667, 0.1656], ["Ga", 0.8333, 1.0, 0.1656], ["Ga", 0.6667, 0.1667, 0.1656], ["Ga", 0.8333, 0.5, 0.1656], ["Ga", 0.0, 0.8333, 0.1656], ["Ga", 1.0, 0.3333, 0.1656], ["N", 0.0, 0.5, 0.1792], ["N", 0.1667, 0.8333, 0.1792], ["N", 0.0, 0.0, 0.1792], ["N", 0.1667, 0.3333, 0.1792], ["N", 0.3333, 0.6667, 0.1792], ["N", 0.3333, 0.1667, 0.1792], ["N", 0.5, 0.5, 0.1792], ["N", 0.6667, 0.8333, 0.1792], ["N", 0.5, 0.0, 0.1792], ["N", 0.6667, 0.3333, 0.1792], ["N", 0.8333, 0.6667, 0.1792], ["N", 0.8333, 0.1667, 0.1792], ["Ga", 0.0, 0.5, 0.2207], ["Ga", 0.1667, 0.8333, 0.2207], ["Ga", 0.0, 0.0, 0.2207], ["Ga", 0.1667, 0.3333, 0.2207], ["Ga", 0.3333, 0.6667, 0.2207], ["Ga", 0.3333, 0.1667, 0.2207], ["Ga", 0.5, 0.5, 0.2207], ["Ga", 0.6667, 0.8333, 0.2207], ["Ga", 0.5, 0.0, 0.2207], ["Ga", 0.6667, 0.3333, 0.2207], ["Ga", 0.8333, 0.6667, 0.2207], ["Ga", 0.8333, 0.1667, 0.2207], ["N", 0.1667, 0.6667, 0.2343], ["N", 0.3333, 1.0, 0.2343], ["N", 0.1667, 0.1667, 0.2343], ["N", 0.3333, 0.5, 0.2343], ["N", 0.5, 0.8333, 0.2343], ["N", 0.5, 0.3333, 0.2343], ["N", 0.6667, 0.6667, 0.2343], ["N", 0.8333, 1.0, 0.2343], ["N", 0.6667, 0.1667, 0.2343], ["N", 0.8333, 0.5, 0.2343], ["N", 0.0, 0.8333, 0.2343], ["N", 1.0, 0.3333, 0.2343], ["H", 0.3333, 1.0, 0.256], ["H", 0.1667, 0.1667, 0.256], ["H", 0.3333, 0.5, 0.256], ["H", 0.5, 0.8333, 0.256], ["H", 0.6667, 0.6667, 0.256], ["H", 0.6667, 0.1667, 0.256], ["H", 0.8333, 0.5, 0.256], ["H", 0.0, 0.8333, 0.256], ["H", 1.0, 0.3333, 0.256], ["Ga", 0.3697, 0.0779, 0.7374], ["O", 0.7736, 0.7515, 0.696], ["Ga", 0.3807, 0.6578, 0.8163], ["O", 0.1183, 0.9184, 0.6838], ["Ga", 0.0536, 0.1646, 0.6584], ["O", 0.6406, 0.9346, 0.6814], ["O", 0.1044, 0.4168, 0.8951], ["O", 0.1956, 0.1259, 0.9007], ["O", 0.9064, 0.8179, 0.8506], ["O", 0.3387, 0.9382, 0.9142], ["O", 0.8266, 0.3456, 0.9147], ["O", 0.856, 0.7082, 0.6347], ["Dy", 0.9358, 0.6627, 0.8709], ["O", 0.4983, 0.5173, 0.9591], ["O", 0.9675, 0.063, 0.6929], ["Ga", 0.8266, 0.9959, 0.9424], ["Ga", 0.6889, 0.0854, 0.6582], ["Dy", 0.6009, 0.1716, 0.9247], ["O", 0.1376, 0.4435, 0.6896], ["Dy", 0.519, 0.6914, 0.9327], ["O", 0.8042, 0.2136, 0.7654], ["O", 0.8511, 0.148, 0.6378], ["O", 0.3004, 0.5095, 0.8447], ["O", 0.5523, 0.8143, 0.8051], ["O", 0.9978, 0.8292, 0.906], ["Dy", 0.3558, 0.3303, 0.9346], ["O", 0.4516, 0.1141, 0.7016], ["Dy", 0.3316, 0.9728, 0.6639], ["O", 0.5996, 0.1314, 0.8233], ["O", 0.6604, 0.3385, 0.9593], ["O", 0.7681, 0.9983, 0.8516], ["O", 0.2184, 0.6114, 0.7404], ["Ga", 0.2582, 0.8377, 0.8306], ["Dy", 0.0124, 0.4062, 0.7325], ["O", 0.5057, 0.0071, 0.9607], ["O", 0.3892, 0.5414, 0.7879], ["Ga", 0.6768, 0.274, 0.7639], ["O", 0.3514, 0.4389, 0.7343], ["O", 0.9774, 0.4918, 0.9606], ["O", 0.241, 0.2624, 0.6776], ["Ga", 0.775, 0.9158, 0.6999], ["O", 0.8288, 0.5371, 0.6845], ["O", 0.5212, 0.0076, 0.6372], ["O", 0.35, 0.1489, 0.6349], ["Dy", 0.9674, 0.0008, 0.8798], ["O", 0.1826, 0.8298, 0.9633], ["O", 0.384, 0.2857, 0.8474], ["Ga", 0.2839, 0.5294, 0.8842], ["O", 0.8425, 0.9688, 0.7911], ["O", 0.8999, 0.3084, 0.829], ["O", 0.2276, 0.1252, 0.7369], ["Dy", 0.8923, 0.2507, 0.8753], ["O", 0.7377, 0.254, 0.6783], ["Dy", 0.6289, 0.9668, 0.7695], ["O", 0.4256, 0.4983, 0.8999], ["O", 0.4151, 0.2893, 0.7764], ["Ga", 0.3727, 0.5967, 0.7527], ["O", 0.6846, 0.3939, 0.6329], ["Ga", 0.4729, 0.7484, 0.6614], ["Ga", 0.2323, 0.3134, 0.8376], ["Dy", 0.8243, 0.6168, 0.7261], ["O", 0.3556, 0.697, 0.9604], ["O", 0.2723, 0.8831, 0.7351], ["O", 0.309, 0.6411, 0.6357], ["O", 0.3258, 0.0166, 0.8531], ["Ga", 0.344, 0.7796, 0.7194], ["Ga", 0.8187, 0.477, 0.9407], ["O", 0.9753, 0.9766, 0.9592], ["Ga", 0.0788, 0.0009, 0.7136], ["O", 0.2318, 0.9268, 0.7996], ["O", 0.6717, 0.8514, 0.9623], ["O", 0.6494, 0.1133, 0.884], ["O", 0.0875, 0.2964, 0.7572], ["Dy", 0.1418, 0.7432, 0.7686], ["O", 0.156, 0.734, 0.8626], ["Dy", 0.9655, 0.1996, 0.7986], ["Ga", 0.0156, 0.8509, 0.6505], ["Ga", 0.8284, 0.426, 0.6563], ["O", 0.3224, 0.1538, 0.9605], ["O", 0.9157, 0.1212, 0.9108], ["O", 0.1855, 0.3364, 0.9594], ["Ga", 0.3074, 0.4356, 0.6963], ["O", 0.0217, 0.0127, 0.6354], ["O", 0.7645, 0.5657, 0.9067], ["Dy", 0.6576, 0.5994, 0.6612], ["O", 0.4861, 0.2655, 0.9017], ["Dy", 0.7363, 0.8179, 0.827], ["O", 0.4821, 0.7849, 0.7426], ["O", 0.7646, 0.4493, 0.8544], ["Dy", 0.4016, 0.1374, 0.809], ["O", 0.1615, 0.8374, 0.6338], ["O", 0.1822, 0.2377, 0.8017], ["O", 0.6803, 0.3738, 0.7328], ["Dy", 0.0092, 0.3353, 0.9378], ["O", 0.6143, 0.7678, 0.6363], ["O", 0.9628, 0.5627, 0.7494], ["Ga", 0.3226, 0.8283, 0.8837], ["O", 0.6779, 0.3734, 0.7956], ["O", 0.5064, 0.0979, 0.764], ["Dy", 0.1548, 0.975, 0.9367], ["Dy", 0.5724, 0.5019, 0.7911], ["O", 0.4661, 0.4651, 0.6329], ["O", 0.7326, 0.6761, 0.7669], ["Ga", 0.2519, 0.2819, 0.7624], ["Ga", 0.3454, 0.8502, 0.9485], ["O", 0.0571, 0.1962, 0.8524], ["Ga", 0.3974, 0.3075, 0.6546], ["O", 0.8323, 0.1523, 0.961], ["O", 0.9862, 0.857, 0.7412], ["O", 0.9945, 0.4861, 0.6362], ["Ga", 0.831, 0.7349, 0.9267], ["O", 0.365, 0.7049, 0.9013], ["O", 0.2403, 0.6932, 0.8051], ["O", 0.7494, 0.8328, 0.9132], ["O", 0.6071, 0.5888, 0.8337], ["O", 0.7693, 0.9483, 0.7379], ["Ga", 0.1528, 0.4892, 0.6513], ["Ga", 0.8443, 0.8656, 0.7601], ["Ga", 0.6038, 0.0114, 0.8513], ["Ga", 0.3392, 0.148, 0.8775], ["O", 0.456, 0.5995, 0.6832], ["O", 0.3542, 0.7975, 0.6817], ["O", 0.8386, 0.6484, 0.9594], ["Ga", 0.6094, 0.2906, 0.6982], ["Dy", 0.5807, 0.4619, 0.8725], ["O", 0.4267, 0.8486, 0.8499], ["Ga", 0.7449, 0.3242, 0.8267], ["O", 0.532, 0.3868, 0.6826], ["O", 0.137, 0.3262, 0.6345]]}, "structure_after_r2scan": {"lattice_angstrom": [[9.567, 5.524, 0.0], [-9.567, 5.524, 0.0], [0.0, 0.0, 47.064]], "sites_fractional": [["Ga", 0.9966, 0.4982, 0.5955], ["Ga", 0.1665, 0.8322, 0.5952], ["Ga", 0.0002, 0.0018, 0.5958], ["Ga", 0.1647, 0.3329, 0.5953], ["Ga", 0.331, 0.6643, 0.5964], ["Ga", 0.3352, 0.1634, 0.5961], ["Ga", 0.4938, 0.4933, 0.5951], ["Ga", 0.6583, 0.823, 0.599], ["Ga", 0.5045, 0.0029, 0.5973], ["Ga", 0.6679, 0.3409, 0.5962], ["Ga", 0.8364, 0.6711, 0.596], ["Ga", 0.8361, 0.1645, 0.5983], ["N", 0.1646, 0.6641, 0.5827], ["N", 0.3364, 0.9982, 0.5827], ["N", 0.1687, 0.1678, 0.5829], ["N", 0.3298, 0.4991, 0.5819], ["N", 0.4982, 0.8327, 0.5836], ["N", 0.4982, 0.3294, 0.5816], ["N", 0.6643, 0.6621, 0.5831], ["N", 0.8278, 0.9936, 0.5841], ["N", 0.6713, 0.1711, 0.5843], ["N", 0.8368, 0.5055, 0.582], ["N", 0.0021, 0.8372, 0.5819], ["N", 0.9968, 0.3311, 0.5825], ["Ga", 0.1665, 0.6662, 0.5411], ["Ga", 0.3343, 0.0, 0.5412], ["Ga", 0.1674, 0.167, 0.5411], ["Ga", 0.3328, 0.5001, 0.5408], ["Ga", 0.5001, 0.8334, 0.5417], ["Ga", 0.4999, 0.3328, 0.5408], ["Ga", 0.6666, 0.6665, 0.5415], ["Ga", 0.8318, 0.9987, 0.5419], ["Ga", 0.6677, 0.1675, 0.542], ["Ga", 0.8339, 0.5011, 0.5408], ["Ga", 0.0001, 0.8338, 0.5408], ["Ga", 0.999, 0.3327, 0.541], ["N", 0.0, 0.5, 0.5274], ["N", 0.1667, 0.8333, 0.5274], ["N", 0.0, 0.0, 0.5274], ["N", 0.1667, 0.3333, 0.5274], ["N", 0.3333, 0.6667, 0.5274], ["N", 0.3333, 0.1667, 0.5274], ["N", 0.5, 0.5, 0.5274], ["N", 0.6667, 0.8333, 0.5274], ["N", 0.5, 0.0, 0.5274], ["N", 0.6667, 0.3333, 0.5274], ["N", 0.8333, 0.6667, 0.5274], ["N", 0.8333, 0.1667, 0.5274], ["Ga", 0.0, 0.5, 0.4858], ["Ga", 0.1667, 0.8333, 0.4858], ["Ga", 0.0, 0.0, 0.4858], ["Ga", 0.1667, 0.3333, 0.4858], ["Ga", 0.3333, 0.6667, 0.4858], ["Ga", 0.3333, 0.1667, 0.4858], ["Ga", 0.5, 0.5, 0.4858], ["Ga", 0.6667, 0.8333, 0.4858], ["Ga", 0.5, 0.0, 0.4858], ["Ga", 0.6667, 0.3333, 0.4858], ["Ga", 0.8333, 0.6667, 0.4858], ["Ga", 0.8333, 0.1667, 0.4858], ["N", 0.1667, 0.6667, 0.4722], ["N", 0.3333, 1.0, 0.4722], ["N", 0.1667, 0.1667, 0.4722], ["N", 0.3333, 0.5, 0.4722], ["N", 0.5, 0.8333, 0.4722], ["N", 0.5, 0.3333, 0.4722], ["N", 0.6667, 0.6667, 0.4722], ["N", 0.8333, 1.0, 0.4722], ["N", 0.6667, 0.1667, 0.4722], ["N", 0.8333, 0.5, 0.4722], ["N", 0.0, 0.8333, 0.4722], ["N", 1.0, 0.3333, 0.4722], ["Ga", 0.1667, 0.6667, 0.4306], ["Ga", 0.3333, 1.0, 0.4306], ["Ga", 0.1667, 0.1667, 0.4306], ["Ga", 0.3333, 0.5, 0.4306], ["Ga", 0.5, 0.8333, 0.4306], ["Ga", 0.5, 0.3333, 0.4306], ["Ga", 0.6667, 0.6667, 0.4306], ["Ga", 0.8333, 1.0, 0.4306], ["Ga", 0.6667, 0.1667, 0.4306], ["Ga", 0.8333, 0.5, 0.4306], ["Ga", 0.0, 0.8333, 0.4306], ["Ga", 1.0, 0.3333, 0.4306], ["N", 0.0, 0.5, 0.417], ["N", 0.1667, 0.8333, 0.417], ["N", 0.0, 0.0, 0.417], ["N", 0.1667, 0.3333, 0.417], ["N", 0.3333, 0.6667, 0.417], ["N", 0.3333, 0.1667, 0.417], ["N", 0.5, 0.5, 0.417], ["N", 0.6667, 0.8333, 0.417], ["N", 0.5, 0.0, 0.417], ["N", 0.6667, 0.3333, 0.417], ["N", 0.8333, 0.6667, 0.417], ["N", 0.8333, 0.1667, 0.417], ["Ga", 0.0, 0.5, 0.3754], ["Ga", 0.1667, 0.8333, 0.3754], ["Ga", 0.0, 0.0, 0.3754], ["Ga", 0.1667, 0.3333, 0.3754], ["Ga", 0.3333, 0.6667, 0.3754], ["Ga", 0.3333, 0.1667, 0.3754], ["Ga", 0.5, 0.5, 0.3754], ["Ga", 0.6667, 0.8333, 0.3754], ["Ga", 0.5, 0.0, 0.3754], ["Ga", 0.6667, 0.3333, 0.3754], ["Ga", 0.8333, 0.6667, 0.3754], ["Ga", 0.8333, 0.1667, 0.3754], ["N", 0.1667, 0.6667, 0.3618], ["N", 0.3333, 1.0, 0.3618], ["N", 0.1667, 0.1667, 0.3618], ["N", 0.3333, 0.5, 0.3618], ["N", 0.5, 0.8333, 0.3618], ["N", 0.5, 0.3333, 0.3618], ["N", 0.6667, 0.6667, 0.3618], ["N", 0.8333, 1.0, 0.3618], ["N", 0.6667, 0.1667, 0.3618], ["N", 0.8333, 0.5, 0.3618], ["N", 0.0, 0.8333, 0.3618], ["N", 1.0, 0.3333, 0.3618], ["H", 0.3333, 1.0, 0.3401], ["H", 0.1667, 0.1667, 0.3401], ["H", 0.3333, 0.5, 0.3401], ["H", 0.5, 0.8333, 0.3401], ["H", 0.6667, 0.6667, 0.3401], ["H", 0.6667, 0.1667, 0.3401], ["H", 0.8333, 0.5, 0.3401], ["H", 0.0, 0.8333, 0.3401], ["H", 1.0, 0.3333, 0.3401], ["Ga", 0.9977, 0.5014, 0.9997], ["Ga", 0.1677, 0.8318, 0.0022], ["Ga", 0.9963, 0.9987, 0.9993], ["Ga", 0.1708, 0.3339, 0.9989], ["Ga", 0.3353, 0.669, 0.0002], ["Ga", 0.3329, 0.1642, 0.9995], ["Ga", 0.5018, 0.504, 0.9985], ["Ga", 0.6667, 0.8371, 0.0012], ["Ga", 0.505, 0.0044, 0.0002], ["Ga", 0.6649, 0.3349, 0.9988], ["Ga", 0.8339, 0.6668, 0.999], ["Ga", 0.8327, 0.1657, 0.0004], ["N", 0.1663, 0.6639, 0.0139], ["N", 0.3359, 0.001, 0.0141], ["N", 0.1652, 0.1646, 0.0129], ["N", 0.335, 0.5021, 0.0131], ["N", 0.5, 0.836, 0.0144], ["N", 0.4983, 0.3349, 0.0126], ["N", 0.6685, 0.6685, 0.0129], ["N", 0.8346, 0.0012, 0.0145], ["N", 0.6687, 0.1711, 0.0135], ["N", 0.8312, 0.5005, 0.0135], ["N", 0.9997, 0.8334, 0.0131], ["N", 0.0025, 0.3348, 0.0125], ["Ga", 0.1666, 0.6657, 0.0553], ["Ga", 0.3343, 0.0008, 0.0553], ["Ga", 0.1663, 0.1664, 0.0546], ["Ga", 0.3336, 0.5002, 0.0547], ["Ga", 0.4999, 0.8339, 0.0554], ["Ga", 0.4999, 0.3338, 0.0544], ["Ga", 0.6669, 0.6665, 0.0547], ["Ga", 0.8339, 0.0003, 0.0554], ["Ga", 0.6669, 0.1675, 0.055], ["Ga", 0.8328, 0.5, 0.0548], ["Ga", 0.9993, 0.8333, 0.0549], ["Ga", 0.0008, 0.3337, 0.0544], ["N", 0.0, 0.5, 0.0688], ["N", 0.1667, 0.8333, 0.0688], ["N", 0.0, 0.0, 0.0688], ["N", 0.1667, 0.3333, 0.0688], ["N", 0.3333, 0.6667, 0.0688], ["N", 0.3333, 0.1667, 0.0688], ["N", 0.5, 0.5, 0.0688], ["N", 0.6667, 0.8333, 0.0688], ["N", 0.5, 0.0, 0.0688], ["N", 0.6667, 0.3333, 0.0688], ["N", 0.8333, 0.6667, 0.0688], ["N", 0.8333, 0.1667, 0.0688], ["Ga", 0.0, 0.5, 0.1104], ["Ga", 0.1667, 0.8333, 0.1104], ["Ga", 0.0, 0.0, 0.1104], ["Ga", 0.1667, 0.3333, 0.1104], ["Ga", 0.3333, 0.6667, 0.1104], ["Ga", 0.3333, 0.1667, 0.1104], ["Ga", 0.5, 0.5, 0.1104], ["Ga", 0.6667, 0.8333, 0.1104], ["Ga", 0.5, 0.0, 0.1104], ["Ga", 0.6667, 0.3333, 0.1104], ["Ga", 0.8333, 0.6667, 0.1104], ["Ga", 0.8333, 0.1667, 0.1104], ["N", 0.1667, 0.6667, 0.124], ["N", 0.3333, 1.0, 0.124], ["N", 0.1667, 0.1667, 0.124], ["N", 0.3333, 0.5, 0.124], ["N", 0.5, 0.8333, 0.124], ["N", 0.5, 0.3333, 0.124], ["N", 0.6667, 0.6667, 0.124], ["N", 0.8333, 1.0, 0.124], ["N", 0.6667, 0.1667, 0.124], ["N", 0.8333, 0.5, 0.124], ["N", 0.0, 0.8333, 0.124], ["N", 1.0, 0.3333, 0.124], ["Ga", 0.1667, 0.6667, 0.1656], ["Ga", 0.3333, 1.0, 0.1656], ["Ga", 0.1667, 0.1667, 0.1656], ["Ga", 0.3333, 0.5, 0.1656], ["Ga", 0.5, 0.8333, 0.1656], ["Ga", 0.5, 0.3333, 0.1656], ["Ga", 0.6667, 0.6667, 0.1656], ["Ga", 0.8333, 1.0, 0.1656], ["Ga", 0.6667, 0.1667, 0.1656], ["Ga", 0.8333, 0.5, 0.1656], ["Ga", 0.0, 0.8333, 0.1656], ["Ga", 1.0, 0.3333, 0.1656], ["N", 0.0, 0.5, 0.1792], ["N", 0.1667, 0.8333, 0.1792], ["N", 0.0, 0.0, 0.1792], ["N", 0.1667, 0.3333, 0.1792], ["N", 0.3333, 0.6667, 0.1792], ["N", 0.3333, 0.1667, 0.1792], ["N", 0.5, 0.5, 0.1792], ["N", 0.6667, 0.8333, 0.1792], ["N", 0.5, 0.0, 0.1792], ["N", 0.6667, 0.3333, 0.1792], ["N", 0.8333, 0.6667, 0.1792], ["N", 0.8333, 0.1667, 0.1792], ["Ga", 0.0, 0.5, 0.2207], ["Ga", 0.1667, 0.8333, 0.2207], ["Ga", 0.0, 0.0, 0.2207], ["Ga", 0.1667, 0.3333, 0.2207], ["Ga", 0.3333, 0.6667, 0.2207], ["Ga", 0.3333, 0.1667, 0.2207], ["Ga", 0.5, 0.5, 0.2207], ["Ga", 0.6667, 0.8333, 0.2207], ["Ga", 0.5, 0.0, 0.2207], ["Ga", 0.6667, 0.3333, 0.2207], ["Ga", 0.8333, 0.6667, 0.2207], ["Ga", 0.8333, 0.1667, 0.2207], ["N", 0.1667, 0.6667, 0.2343], ["N", 0.3333, 1.0, 0.2343], ["N", 0.1667, 0.1667, 0.2343], ["N", 0.3333, 0.5, 0.2343], ["N", 0.5, 0.8333, 0.2343], ["N", 0.5, 0.3333, 0.2343], ["N", 0.6667, 0.6667, 0.2343], ["N", 0.8333, 1.0, 0.2343], ["N", 0.6667, 0.1667, 0.2343], ["N", 0.8333, 0.5, 0.2343], ["N", 0.0, 0.8333, 0.2343], ["N", 1.0, 0.3333, 0.2343], ["H", 0.3333, 1.0, 0.256], ["H", 0.1667, 0.1667, 0.256], ["H", 0.3333, 0.5, 0.256], ["H", 0.5, 0.8333, 0.256], ["H", 0.6667, 0.6667, 0.256], ["H", 0.6667, 0.1667, 0.256], ["H", 0.8333, 0.5, 0.256], ["H", 0.0, 0.8333, 0.256], ["H", 1.0, 0.3333, 0.256], ["Ga", 0.363, 0.0818, 0.7379], ["O", 0.7674, 0.7527, 0.6962], ["Ga", 0.3764, 0.6636, 0.817], ["O", 0.1152, 0.9201, 0.6841], ["Ga", 0.0511, 0.1669, 0.6586], ["O", 0.6369, 0.9371, 0.6813], ["O", 0.1007, 0.4127, 0.8955], ["O", 0.1912, 0.1254, 0.9007], ["O", 0.9022, 0.8194, 0.8506], ["O", 0.3357, 0.9373, 0.9142], ["O", 0.8237, 0.3441, 0.9148], ["O", 0.854, 0.7109, 0.635], ["Dy", 0.9309, 0.6645, 0.8708], ["O", 0.4956, 0.5163, 0.9591], ["O", 0.963, 0.0642, 0.6929], ["Ga", 0.8235, 0.994, 0.9426], ["Ga", 0.686, 0.0884, 0.6581], ["Dy", 0.5946, 0.1721, 0.9248], ["O", 0.133, 0.4483, 0.6898], ["Dy", 0.5167, 0.6903, 0.933], ["O", 0.7965, 0.2149, 0.7661], ["O", 0.8483, 0.1503, 0.638], ["O", 0.2949, 0.5126, 0.845], ["O", 0.548, 0.8215, 0.806], ["O", 0.9949, 0.8291, 0.9059], ["Dy", 0.3524, 0.3301, 0.9347], ["O", 0.4455, 0.1164, 0.7022], ["Dy", 0.3296, 0.9767, 0.6641], ["O", 0.5923, 0.1332, 0.8239], ["O", 0.6595, 0.3379, 0.9593], ["O", 0.7628, 0.9982, 0.8525], ["O", 0.212, 0.6156, 0.7407], ["Ga", 0.2532, 0.8445, 0.831], ["Dy", 0.0082, 0.4138, 0.7322], ["O", 0.5042, 0.0079, 0.9606], ["O", 0.3855, 0.5489, 0.7884], ["Ga", 0.6711, 0.2773, 0.7642], ["O", 0.3456, 0.4439, 0.7346], ["O", 0.9759, 0.4895, 0.9607], ["O", 0.2376, 0.2668, 0.6781], ["Ga", 0.7708, 0.9182, 0.6999], ["O", 0.8324, 0.5425, 0.6851], ["O", 0.518, 0.0097, 0.6373], ["O", 0.3491, 0.153, 0.6355], ["Dy", 0.9663, 0.0026, 0.8799], ["O", 0.1814, 0.8301, 0.9632], ["O", 0.3811, 0.2922, 0.847], ["Ga", 0.2798, 0.5265, 0.8846], ["O", 0.8376, 0.9725, 0.7912], ["O", 0.8928, 0.3083, 0.8293], ["O", 0.2197, 0.1274, 0.7372], ["Dy", 0.8872, 0.2497, 0.8756], ["O", 0.7325, 0.2557, 0.6783], ["Dy", 0.6229, 0.9704, 0.7698], ["O", 0.4227, 0.4978, 0.9001], ["O", 0.4081, 0.2934, 0.7762], ["Ga", 0.3673, 0.6016, 0.7531], ["O", 0.6847, 0.3986, 0.6331], ["Ga", 0.4701, 0.7515, 0.6617], ["Ga", 0.2267, 0.3167, 0.8372], ["Dy", 0.8179, 0.6183, 0.7265], ["O", 0.3556, 0.6982, 0.9607], ["O", 0.2651, 0.887, 0.7357], ["O", 0.3071, 0.6442, 0.6359], ["O", 0.3152, 0.0216, 0.8518], ["Ga", 0.3374, 0.7848, 0.7197], ["Ga", 0.8181, 0.4758, 0.9407], ["O", 0.9749, 0.9762, 0.9592], ["Ga", 0.0731, 0.0013, 0.7138], ["O", 0.2292, 0.9319, 0.7992], ["O", 0.6685, 0.8514, 0.9626], ["O", 0.6463, 0.1158, 0.8841], ["O", 0.0804, 0.3024, 0.757], ["Dy", 0.1367, 0.7461, 0.7691], ["O", 0.1507, 0.7367, 0.8631], ["Dy", 0.9584, 0.2036, 0.7981], ["Ga", 0.014, 0.8528, 0.6507], ["Ga", 0.8265, 0.4299, 0.6568], ["O", 0.3225, 0.1539, 0.9602], ["O", 0.9106, 0.1191, 0.9109], ["O", 0.183, 0.3344, 0.9594], ["Ga", 0.3025, 0.4401, 0.6966], ["O", 0.0209, 0.0154, 0.6357], ["O", 0.7615, 0.5648, 0.9066], ["Dy", 0.6555, 0.6032, 0.6611], ["O", 0.4821, 0.2661, 0.9012], ["Dy", 0.7335, 0.8225, 0.827], ["O", 0.4746, 0.7902, 0.7432], ["O", 0.7597, 0.4525, 0.8542], ["Dy", 0.3982, 0.1422, 0.8088], ["O", 0.1605, 0.8411, 0.634], ["O", 0.1754, 0.2438, 0.8014], ["O", 0.6764, 0.3768, 0.7328], ["Dy", 0.0058, 0.332, 0.9379], ["O", 0.6117, 0.7688, 0.6366], ["O", 0.9563, 0.5662, 0.7502], ["Ga", 0.3162, 0.8227, 0.8844], ["O", 0.6695, 0.3744, 0.796], ["O", 0.5004, 0.1016, 0.7643], ["Dy", 0.1531, 0.9746, 0.9365], ["Dy", 0.5649, 0.5047, 0.7918], ["O", 0.4633, 0.4672, 0.6331], ["O", 0.7253, 0.6776, 0.7674], ["Ga", 0.2447, 0.2853, 0.7622], ["Ga", 0.3441, 0.8502, 0.9484], ["O", 0.0536, 0.1965, 0.8528], ["Ga", 0.3943, 0.3112, 0.6551], ["O", 0.8333, 0.151, 0.9615], ["O", 0.9784, 0.8588, 0.7413], ["O", 0.9915, 0.4878, 0.6364], ["Ga", 0.8289, 0.7336, 0.9267], ["O", 0.3598, 0.7012, 0.9019], ["O", 0.2349, 0.6977, 0.8059], ["O", 0.7459, 0.8305, 0.9137], ["O", 0.6013, 0.5934, 0.8341], ["O", 0.7614, 0.9498, 0.738], ["Ga", 0.1502, 0.4924, 0.6514], ["Ga", 0.836, 0.867, 0.7602], ["Ga", 0.5991, 0.0131, 0.8516], ["Ga", 0.3345, 0.1522, 0.877], ["O", 0.4531, 0.6023, 0.6834], ["O", 0.3508, 0.801, 0.682], ["O", 0.8379, 0.6474, 0.9593], ["Ga", 0.6044, 0.2909, 0.6985], ["Dy", 0.5774, 0.4647, 0.8725], ["O", 0.4208, 0.852, 0.8507], ["Ga", 0.7383, 0.3253, 0.827], ["O", 0.5319, 0.3909, 0.6826], ["O", 0.1346, 0.329, 0.6347]]}, "definitions": "The barrier for holes is the channel's valence edge less the insulator's, and that for electrons is the insulator's conduction edge less the channel's. By our own rule, the glass's valence edge passes over one filled level for every 20 anions, which in oxides usually puts it 0.2 to 0.7 eV under the highest, and with nitrogen can put it further. Its conduction edge passes over up to as many empty levels that are spread over fewer than ten atoms.", "run_times": ["r²SCAN and HSE06 on the channel's crystal in our DFT code (4 atoms): 11 s on 16 vCPUs (Intel Xeon).", "melt, quench and vibrations of the glass with PET-MAD, 6 runs (110 atoms): 1,735 to 2,980 s each on 4 vCPUs (AMD EPYC).", "r²SCAN relaxation of the glass in our DFT code, 6 runs (110 atoms): 299 to 1,157 s each on 16 vCPUs (Intel Xeon).", "levels of the glass in our DFT code, once with HSE06 and twice with dielectric-dependent PBE0, 6 runs (110 atoms): 525 to 899 s each on 16 vCPUs (Intel Xeon).", "melt and quench of the insulator on the channel with PET-MAD, 10 runs (297 atoms): 724 to 2,977 s each on 16 vCPUs (AMD EPYC, Intel Xeon).", "r²SCAN relaxation of the stack in our DFT code, 10 runs (387 atoms): 393 to 1,155 s each on 16 vCPUs (Intel Xeon)."]}